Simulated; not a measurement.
{"formula": "Sb2Te3", "space_group": "R-3m", "property": "phonon-limited carrier mobility", "of": {"carriers": "electrons"}, "method": {"name": "An attempt at the iterated Boltzmann equation with all phonons and electron–phonon matrix elements in PBEsol at the structure given, dipoles and quadrupoles included, on bands that our own script fitted to HSE06's, with spin–orbit coupling in the bands but not in the permittivities", "program": "ABINIT 10.8.3, and our DFT code for HSE06's bands"}, "notes": ["The phonon that bends the layers is hard to interpolate, and our own script may have corrected it, which moved that phonon by 15 to 27% in two tests.", "The remaining notes are on the crystal's structure and ground state.", "The ground state's two gaps alone don't show whether spin–orbit coupling has inverted the bands.", "Without spin–orbit coupling, a narrow gap in r²SCAN+rVV10 of a compound of Sb, Te, Hg or Tl can be too wide as well as too narrow.", "With spin–orbit coupling a gap in r²SCAN+rVV10 is usually too narrow, unless the bands are inverted, so it needn't be nearer the real one than the gap without."], "caution": "Some of these results are doubtful; see the notes after them.", "values": {"drift_mobility_300K_cm2_per_V_s": null}, "structure": {"cell": {"a": 4.284, "c": 31}, "sites": [["Sb", "6c", 0, 0, 0.3971], ["Te", "3a", 0, 0, 0], ["Te", "6c", 0, 0, 0.2148]], "relaxed_in": "r²SCAN+rVV10", "starting_structure": "a measured one from the Crystallography Open Database"}, "measured": ["The measured electronic permittivity is 51, in the basal plane, at 300 K (quoted by Richter et al., Physica Status Solidi B, 1977)."], "ground_state": {"method": "r²SCAN+rVV10", "program": "our DFT code", "energy_above_hull_meV_per_atom": 0, "magnetic_order": "none"}, "notes_on_the_results": {"notes": ["No value is given, since with spin–orbit coupling, PBEsol leaves only 0.21 eV between the valence and conduction states at the band edge, and may even have them in the wrong order, and since our fit of PBEsol's bands to HSE06's misses some of HSE06's levels near the edge by too much. The valleys that are named are PBEsol's, so their places and number may be wrong, above all if it inverts the bands.", "The run's numbers follow all the same, and may be far off. Its mobility at 300 K came out at 4,900 cm²/(V s) as a mean over directions, with 5,000 in the basal plane and 4,800 along c.", "The electrons lie in two valleys near k = (0, 0, 0.43) in the cell's reciprocal vectors. The band's next minimum is 0.46 eV further from the gap, in three valleys at the zone-boundary point k = (0.5, 0, 0.5) in the cell's reciprocal vectors. The valleys' places and number are PBEsol's.", "Averaged over the electrons at 300 K, their conductivity mass is 0.10 mₑ as a mean over directions and their density-of-states mass, for all the valleys together, 0.15 mₑ. The mobility and that conductivity mass imply that they lose their momentum every 290 fs.", "With PBEsol's gap widened by 0.15 eV, and without spin–orbit coupling, the electronic permittivity is 42.5 and the static one 115.3 as a mean over directions. The difference between their inverses, 0.015, and the polar phonons' energy set how strongly those of long wavelength scatter. The highest phonon has 21 meV. At shorter wavelengths the scattering keeps more of PBEsol's own screening.", "With a third as many wavevectors for the carriers, the mobility is 154% higher, so the value isn't converged.", "The remaining notes are on the crystal's structure and ground state.", "Learned potentials relaxed some other structures of this formula and put them higher, and DFT didn't calculate them, so one may still be lower."], "on_the_method": {"known_error": "It leaves out defects, dopants, polarons and two-phonon scattering, and our tests, in which ten mobilities came out 0.7 to 3.2 times those measured, had no run that failed a check, as this one did."}}, "run_times": {"this_property": ["ABINIT, PBEsol search for band valleys with its ground state (5 atoms, bands with spin–orbit coupling): 11 min on 32 vCPUs (Intel Xeon).", "ABINIT, PBEsol DFPT electron–phonon coupling with its ground state and iterative Boltzmann mobilities (5 atoms, 4×4×4 q-mesh, k-meshes up to 58×58×58 near the band edge, bands with spin–orbit coupling): 3.9 h on 60 vCPUs (AMD EPYC)."]}}